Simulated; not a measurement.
{"formula": "Sr2Zn3InGa4", "space_group": "P-4m2", "property": "relaxed structure and formation energy", "method": {"name": "r²SCAN", "program": "dft", "known_error": "On alloys and other crystals with few anions or none in our tests, it missed measured formation enthalpies by 0.05 eV per atom and volumes by 1.5% on average. Its competing phases and elements may have used any of our builds. Put on one zero, their energies agreed within 0.13 meV per atom in nine of ten, but about one magnetic run in fifty ended in another state."}, "notes": ["A learned potential took the relaxation's first steps, and DFT finished it. No distortion of lower symmetry was looked for, except any that an order of spins or orbitals brings, so the crystal may be unstable against one.", "The hull is built from a list of measured and predicted phases of these elements, in the same method. Most of those were relaxed by a learned potential and then loosely by DFT, which in a few left the potential's cell as it was.", "The states at the Fermi level are averaged over about 0.1 eV.", "A label such as Zn1 counts that element's sites, in the structure's order.", "Our list of phases has no other structure of this formula, so none was compared."], "structure": {"cell": {"a": 4.338, "c": 11.206}, "sites": [["Sr", "2g", 0, 0.5, 0.2582], ["Zn", "1a", 0, 0, 0], ["Zn", "2g", 0, 0.5, 0.6295], ["In", "1b", 0.5, 0.5, 0], ["Ga", "1c", 0.5, 0.5, 0.5], ["Ga", "1d", 0, 0, 0.5], ["Ga", "2g", 0, 0.5, 0.8537]], "relaxed_in": "r²SCAN", "before_relaxation": {"source": "a calculated one from the Alexandria database", "space_group": "P-4m2", "cell": {"a": 4.434, "c": 11.122}, "sites": [["Sr", "2g", 0, 0.5, 0.2583], ["Zn", "1a", 0, 0, 0], ["Zn", "2g", 0, 0.5, 0.6275], ["In", "1b", 0.5, 0.5, 0], ["Ga", "1c", 0.5, 0.5, 0.5], ["Ga", "1d", 0, 0, 0.5], ["Ga", "2g", 0, 0.5, 0.8534]]}}, "values": {"formation_energy_eV_per_atom": -0.416, "energy_above_hull_meV_per_atom": 22, "cohesive_energy_eV_per_atom": 2.59, "band_gap_eV": 0.0, "states_at_fermi_level_per_eV_per_atom": 0.29, "unenhanced_sommerfeld_coefficient_mJ_per_K2_per_mol_of_atoms": 0.69, "density_g_per_cm3": 6.03, "volume_Å3_per_atom": 21.09, "magnetic_order": "none", "dimensions_of_bonding": 3, "is_polar": false, "nearest_neighbours_Å": {"Zn–Ga": 2.51, "In–Ga": 2.72, "Sr–Ga": 3.31}, "neighbours": {"Sr": "8 Ga (4 at 3.31 and 4 at 3.47 Å), 6 Zn (4 at 3.32 and 2 at 3.62 Å) and 2 In at 3.62 Å", "Zn1": "4 Ga at 2.72 Å, 4 In at 3.07 Å and 4 Sr at 3.62 Å [distorted cuboctahedron]", "Zn2": "5 Ga (1 at 2.51 and 4 at 2.61 Å) and 4 Sr at 3.32 Å", "In": "4 Ga at 2.72 Å, 4 Zn at 3.07 Å and 4 Sr at 3.62 Å [distorted cuboctahedron]", "Ga1 and Ga2": "4 Zn at 2.61 Å, 4 Ga at 3.07 Å and 4 Sr at 3.47 Å [distorted cuboctahedron]", "Ga3": "3 Zn (1 at 2.51 and 2 at 2.72 Å), 2 In at 2.72 Å and 4 Sr at 3.31 Å"}, "lowest_mixture_of_other_formulas": [{"formula": "Sr2ZnGa7", "space_group": "P-4m2", "share_of_atoms": 0.409, "formation_energy_eV_per_atom": -0.468, "structure_is_from": "Alexandria"}, {"formula": "SrZn2Ga2", "space_group": "I4/mmm", "share_of_atoms": 0.283, "formation_energy_eV_per_atom": -0.419, "structure_is_by_analogy": true}, {"formula": "Sr4Zn51", "space_group": "R-3", "share_of_atoms": 0.157, "formation_energy_eV_per_atom": -0.219, "structure_is_from": "the Materials Project"}, {"formula": "SrIn2", "space_group": "P6_3/mmc", "share_of_atoms": 0.15, "formation_energy_eV_per_atom": -0.621, "structure_is_from": "the Materials Project"}], "energy_above_that_mixture_meV_per_atom": 22}, "notes_on_the_results": {"notes": ["The formation energy is relative to fcc Sr (ferromagnetic in r²SCAN, unlike the real metal; the moments lower that metal by about 8 meV per Sr atom), hcp Zn, tetragonal In and α-Ga.", "No lower state came from starting with parallel spins."]}, "run_times": {"relaxation_and_ground_state": ["The learned potential PET-MAD, first guess at the structure, which DFT may not use (10 atoms): 9 s on 4 vCPUs (AMD EPYC).", "r²SCAN single point, 5 runs (10 atoms): from 11 s (144 k-points, light settings) to 23 s (384 k-points) on 4 vCPUs (AMD EPYC), summing to 84 s.", "r²SCAN relaxation, 2 runs (10 atoms, 5 steps): 10 s (196 k-points) and 14 s (384 k-points) on 16 vCPUs (AMD EPYC).", "r²SCAN single point with band energies (10 atoms, 256 k-points, bands at 121 k-points): 14 s on 16 vCPUs (AMD EPYC).", "Together these used 16 vCPU-minutes."]}}